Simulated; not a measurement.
{"formula": "Na2Mn(SO4)2·4H2O", "space_group": "P2_1/c", "property": "phonon spectrum", "method": {"name": "harmonic phonons by finite displacements in r²SCAN+U", "program": "The DFT code for the forces and phonopy 4.13 for the interpolation, with our own scripts for the force constants and sums", "known_error": "In our tests of r²SCAN on magnetic insulators, mostly with a U, the highest optical frequency at Γ, without any longitudinal shift, was typically 1% from the measured one and at worst 35% (17 crystals), and the entropy, which lacks the spins' part, up to 22% too low (4)."}, "notes": ["The force constants are from frozen waves at 8 distinct wavevectors, on a superlattice that is at least 10 Å across.", "The LO–TO splitting is from Born charges and ε∞ found by perturbation theory with PBEsol+U, on the crystal as relaxed in PBEsol+U, with a U of 3.9 eV on Mn, so the longitudinal modes and the highest frequency are less sure than the rest.", "The optical frequencies at Γ are without the shift of the longitudinal modes.", "The sums over the modes are given whether or not the crystal survives to each temperature, and leave out anharmonicity, thermal expansion and the spins' part.", "An instability between the calculated wavevectors could be missed, as could a weak one to a uniform strain.", "The Debye temperature is that of a Debye spectrum with the same mean frequency, and can lie far from the usual one, which rests on the sound waves.", "The dispersion's lines are in the reciprocal axes of the conventional cell, and run from Γ up to the wave that doubles the primitive cell. A point with * is interpolated, which is least sure for the lowest branches, and can make a real mode imaginary. At ζ = 0 the longitudinal modes have their shift for that direction. Only the lowest and the highest modes are listed, and … stands for the rest.", "Wavevectors q are in the reciprocal axes of the conventional cell.", "The remaining notes are on the crystal's structure and ground state.", "In our tests on oxides of divalent Mn or Ni, the gap in r²SCAN with a U was mostly too narrow, by up to 1.8 eV.", "r²SCAN+U can choose the wrong magnetic order, or give one to a crystal that really has none."], "caution": "The crystal's structure or ground state is in some doubt; see the notes after the results.", "structure": {"cell": {"a": 5.479, "b": 8.338, "c": 11.187, "beta": 99.38}, "sites": [["Na", "4e", 0.1213, 0.0752, 0.3652], ["Mn", "2a", 0, 0, 0], ["H", "4e", 0.2439, 0.7173, 0.0142], ["H", "4e", 0.2212, 0.6426, 0.3363], ["H", "4e", 0.2375, 0.0448, 0.8112], ["H", "4e", 0.3366, 0.7066, 0.6386], ["S", "4e", 0.3806, 0.2089, 0.6364], ["O", "4e", 0.1261, 0.5421, 0.3281], ["O", "4e", 0.1862, 0.7216, 0.5789], ["O", "4e", 0.2148, 0.0833, 0.5785], ["O", "4e", 0.3259, 0.1353, 0.0743], ["O", "4e", 0.3556, 0.2242, 0.767], ["O", "4e", 0.3559, 0.6682, 0.8691]], "relaxed_in": "r²SCAN+U (U = 1.7 eV on Mn)", "starting_structure": "a measured one from the Crystallography Open Database"}, "values": {"has_imaginary_modes": false, "highest_frequency_cm-1": 3539, "optical_frequencies_at_gamma_cm-1": [59, 75, 78, 80, 80, 80, 82, 95, 95, 103, 105, 109, 113, 122, 123, 124, 126, 127, 127, 132, 134, 139, 143, 147, 154, 156, 162, 165, 166, 169, 173, 174, 183, 187, 188, 194, 197, 200, 207, 208, 212, 215, 217, 219, 224, 227, 231, 236, 249, 258, 259, 269, 275, 276, 276, 293, 300, 337, 339, 351, 353, 377, 384, 437, 439, 440, 442, 460, 462, 467, 470, 546, 554, 563, 563, 584, 597, 598, 602, 606, 607, 608, 611, 612, 619, 619, 621, 639, 649, 678, 690, 700, 704, 713, 716, 738, 763, 787, 788, 861, 865, 868, 880, 919, 924, 927, 927, 975, 978, 978, 981, 1053, 1058, 1063, 1071, 1097, 1102, 1106, 1159, 1164, 1167, 1194, 1199, 1618, 1618, 1620, 1625, 1678, 1681, 1683, 1684, 3329, 3329, 3339, 3342, 3367, 3367, 3377, 3383, 3468, 3472, 3472, 3482, 3502, 3503, 3523, 3524], "highest_longitudinal_frequency_at_gamma_cm-1": 3539, "frequencies_at_zone_boundary_cm-1": {"q = (0, 0, 1/2)": [39, 39, 43, 43, 72, 72, 80, 80, 85, 85, 93, 93, 104, 104, 117, 117, 117, 117, 125, 125, 129, 129, 132, 132, 137, 137, 152, 152, 156, 156, 164, 164, 170, 170, 187, 187, 189, 189, 194, 194, 204, 204, 210, 210, 218, 218, 223, 223, 227, 227, 248, 248, 259, 259, 274, 274, 282, 282, 295, 295, 337, 337, 353, 353, 383, 383, 438, 438, 441, 441, 462, 462, 469, 469, 552, 552, 560, 560, 594, 594, 601, 601, 606, 606, 609, 609, 616, 616, 624, 624, 643, 643, 685, 685, 702, 702, 720, 720, 767, 767, 784, 784, 865, 865, 876, 876, 922, 922, 928, 928, 977, 977, 981, 981, 1059, 1059, 1072, 1072, 1104, 1104, 1147, 1147, 1176, 1176, 1197, 1197, 1618, 1618, 1623, 1623, 1679, 1679, 1684, 1684, 3329, 3329, 3342, 3342, 3367, 3367, 3380, 3380, 3469, 3469, 3484, 3484, 3513, 3513, 3525, 3525], "q = (0, 1/2, 0)": [53, 53, 61, 61, 77, 77, 84, 84, 85, 85, 90, 90, 102, 102, 114, 114, 117, 117, 121, 121, 127, 127, 130, 130, 142, 142, 153, 153, 157, 157, 163, 163, 169, 169, 180, 180, 186, 186, 197, 197, 206, 206, 209, 209, 217, 217, 226, 226, 229, 229, 247, 247, 264, 264, 273, 273, 278, 278, 298, 298, 339, 339, 353, 353, 380, 380, 437, 437, 443, 443, 464, 464, 468, 468, 550, 550, 566, 566, 588, 588, 599, 599, 606, 606, 615, 615, 616, 616, 620, 620, 664, 664, 670, 670, 700, 700, 712, 712, 752, 752, 802, 802, 860, 860, 889, 889, 920, 920, 925, 925, 977, 977, 979, 979, 1055, 1055, 1067, 1067, 1096, 1096, 1127, 1127, 1193, 1193, 1204, 1204, 1618, 1618, 1623, 1623, 1680, 1680, 1683, 1683, 3335, 3335, 3340, 3340, 3371, 3371, 3393, 3393, 3472, 3472, 3475, 3475, 3503, 3503, 3525, 3525], "q = (1/2, 0, 0)": [63, 68, 72, 75, 77, 78, 81, 82, 85, 90, 91, 99, 101, 106, 108, 111, 114, 114, 118, 124, 125, 128, 131, 137, 144, 144, 149, 150, 152, 155, 157, 160, 161, 163, 170, 174, 187, 188, 195, 198, 200, 204, 208, 212, 212, 217, 218, 223, 228, 233, 243, 247, 252, 260, 278, 279, 281, 285, 289, 301, 336, 341, 351, 358, 380, 381, 439, 441, 443, 443, 464, 468, 473, 475, 551, 553, 562, 568, 591, 597, 600, 600, 604, 605, 606, 609, 616, 621, 621, 624, 656, 660, 661, 662, 704, 708, 708, 709, 738, 758, 783, 786, 862, 864, 868, 880, 918, 922, 925, 927, 976, 978, 979, 980, 1062, 1070, 1073, 1090, 1105, 1111, 1114, 1121, 1172, 1173, 1196, 1208, 1615, 1616, 1622, 1626, 1681, 1683, 1683, 1689, 3332, 3336, 3340, 3342, 3372, 3373, 3373, 3376, 3471, 3472, 3477, 3484, 3503, 3511, 3517, 3520], "q = (0, 1/2, 1/2)": [64, 64, 67, 67, 67, 67, 81, 81, 87, 87, 93, 93, 108, 108, 114, 114, 116, 116, 124, 124, 127, 127, 128, 128, 138, 138, 150, 150, 152, 152, 160, 160, 168, 168, 185, 185, 190, 190, 200, 200, 201, 201, 212, 212, 217, 217, 225, 225, 226, 226, 248, 248, 262, 262, 276, 276, 278, 278, 296, 296, 338, 338, 353, 353, 381, 381, 437, 437, 442, 442, 465, 465, 466, 466, 553, 553, 560, 560, 594, 594, 598, 598, 605, 605, 611, 611, 617, 617, 621, 621, 666, 666, 668, 668, 702, 702, 707, 707, 775, 775, 779, 779, 867, 867, 887, 887, 921, 921, 924, 924, 978, 978, 979, 979, 1060, 1060, 1066, 1066, 1100, 1100, 1123, 1123, 1193, 1193, 1202, 1202, 1618, 1618, 1623, 1623, 1680, 1680, 1683, 1683, 3335, 3335, 3339, 3339, 3373, 3373, 3384, 3384, 3471, 3471, 3478, 3478, 3515, 3515, 3517, 3517], "q = (1/2, 0, 1/2)": [69, 69, 74, 74, 79, 79, 81, 81, 88, 88, 98, 98, 106, 106, 110, 110, 111, 111, 119, 119, 126, 126, 136, 136, 141, 141, 148, 148, 151, 151, 155, 155, 159, 159, 176, 176, 187, 187, 197, 197, 202, 202, 208, 208, 221, 221, 227, 227, 231, 231, 241, 241, 257, 257, 276, 276, 282, 282, 295, 295, 339, 339, 354, 354, 382, 382, 440, 440, 444, 444, 466, 466, 474, 474, 556, 556, 560, 560, 592, 592, 600, 600, 602, 602, 612, 612, 616, 616, 624, 624, 656, 656, 663, 663, 705, 705, 709, 709, 762, 762, 774, 774, 862, 862, 876, 876, 920, 920, 927, 927, 977, 977, 980, 980, 1065, 1065, 1085, 1085, 1106, 1106, 1117, 1117, 1172, 1172, 1202, 1202, 1615, 1615, 1624, 1624, 1682, 1682, 1686, 1686, 3333, 3333, 3343, 3343, 3372, 3372, 3375, 3375, 3472, 3472, 3479, 3479, 3511, 3511, 3516, 3516], "q = (1/2, 1/2, 0)": [70, 70, 77, 77, 80, 80, 84, 84, 92, 92, 97, 97, 106, 106, 109, 109, 113, 113, 116, 116, 128, 128, 140, 140, 144, 144, 147, 147, 156, 156, 159, 159, 161, 161, 172, 172, 187, 187, 195, 195, 198, 198, 209, 209, 214, 214, 221, 221, 225, 225, 244, 244, 258, 258, 278, 278, 280, 280, 296, 296, 337, 337, 356, 356, 380, 380, 439, 439, 444, 444, 467, 467, 472, 472, 552, 552, 566, 566, 593, 593, 599, 599, 603, 603, 613, 613, 616, 616, 625, 625, 656, 656, 661, 661, 701, 701, 709, 709, 749, 749, 789, 789, 859, 859, 885, 885, 920, 920, 924, 924, 977, 977, 980, 980, 1068, 1068, 1078, 1078, 1110, 1110, 1115, 1115, 1170, 1170, 1206, 1206, 1618, 1618, 1621, 1621, 1681, 1681, 1686, 1686, 3333, 3333, 3341, 3341, 3373, 3373, 3377, 3377, 3471, 3471, 3480, 3480, 3505, 3505, 3521, 3521], "q = (1/2, 1/2, 1/2)": [74, 74, 78, 78, 80, 80, 89, 89, 92, 92, 99, 99, 103, 103, 110, 110, 111, 111, 113, 113, 126, 126, 140, 140, 143, 143, 148, 148, 153, 153, 156, 156, 161, 161, 179, 179, 182, 182, 196, 196, 200, 200, 207, 207, 220, 220, 221, 221, 227, 227, 240, 240, 260, 260, 277, 277, 278, 278, 297, 297, 337, 337, 355, 355, 381, 381, 440, 440, 443, 443, 468, 468, 471, 471, 555, 555, 562, 562, 594, 594, 595, 595, 608, 608, 611, 611, 616, 616, 627, 627, 658, 658, 658, 658, 703, 703, 706, 706, 768, 768, 770, 770, 863, 863, 884, 884, 920, 920, 924, 924, 978, 978, 980, 980, 1072, 1072, 1075, 1075, 1109, 1109, 1115, 1115, 1170, 1170, 1205, 1205, 1619, 1619, 1620, 1620, 1681, 1681, 1686, 1686, 3333, 3333, 3341, 3341, 3372, 3372, 3378, 3378, 3473, 3473, 3476, 3476, 3510, 3510, 3518, 3518]}, "dispersion_cm-1": {"(ζ, 0, 0)": {"ζ = 0": [0, 0, 0, 59, 75, 78, 80, 80, 80, 82, 95, 95, 103, 105, 111, 113, 122, 123, 124, "…", 3485, 3503, 3518, 3523, 3524], "ζ = 1/4*": [43, 46, 64, 68, 71, 76, 78, 81, 84, 88, 96, 97, 102, 106, 110, "…", 3484, 3503, 3515, 3520, 3522], "ζ = 1/2": [63, 68, 72, 75, 77, 78, 81, 82, 85, 90, 91, 99, 101, 106, 108, "…", 3484, 3503, 3511, 3517, 3520]}, "(0, ζ, 0)": {"ζ = 0": [0, 0, 0, 59, 75, 78, 80, 80, 81, 82, 95, 95, 103, 105, 109, 113, 122, 123, "…", 3482, 3502, 3503, 3524, 3529], "ζ = 1/4*": [29, 33, 47, 68, 69, 76, 80, 81, 84, 84, 94, 96, 99, 104, 109, "…", 3480, 3502, 3503, 3524, 3528], "ζ = 1/2": [53, 53, 61, 61, 77, 77, 84, 84, 85, 85, 90, 90, 102, 102, 114, 114, 117, 117, 121, 121, 127, 127, 130, 130, 142, 142, 153, 153, 157, 157, "…", 3393, 3393, 3472, 3472, 3475, 3475, 3503, 3503, 3525, 3525]}, "(0, 0, ζ)": {"ζ = 0": [0, 0, 0, 61, 75, 78, 80, 80, 80, 82, 95, 95, 103, 105, 113, 114, 122, 123, 124, "…", 3487, 3503, 3523, 3524, 3536], "ζ = 1/4*": [21, 22, 40, 55, 62, 78, 78, 80, 83, 84, 92, 99, 106, 106, 113, "…", 3486, 3506, 3520, 3524, 3532], "ζ = 1/2": [39, 39, 43, 43, 72, 72, 79, 79, 85, 85, 93, 93, 104, 104, 117, 117, 117, 117, 125, 125, 129, 129, 132, 132, 137, 137, 152, 152, 156, 156, "…", 3380, 3380, 3469, 3469, 3484, 3484, 3513, 3513, 3525, 3525]}}, "density_of_states": {"bin_width_cm-1": 200, "percent_of_modes": [27, 17, 10, 14, 8, 7, 1, 0, 5, 0, 0, 0, 0, 0, 0, 0, 5, 5]}, "mean_frequency_cm-1": 842, "mean_frequency_by_element_cm-1": {"Na": 173, "Mn": 181, "H": 1701, "S": 675, "O": 465}, "debye_temperature_of_the_mean_frequency_K": 1616, "widest_gap_cm-1": 1637, "branch_groups": [{"branches": 60, "range_cm-1": [0, 301], "kinetic_energy_percent": {"O": 61, "Na": 20}}, {"branches": 2, "range_cm-1": [335, 342], "kinetic_energy_percent": {"O": 69, "Mn": 23}}, {"branches": 2, "range_cm-1": [350, 358], "kinetic_energy_percent": {"O": 91}}, {"branches": 2, "range_cm-1": [377, 391], "kinetic_energy_percent": {"O": 71, "Mn": 23}}, {"branches": 4, "range_cm-1": [437, 444], "kinetic_energy_percent": {"O": 99}}, {"branches": 4, "range_cm-1": [460, 475], "kinetic_energy_percent": {"O": 95}}, {"branches": 4, "range_cm-1": [546, 568], "kinetic_energy_percent": {"H": 72, "O": 21}}, {"branches": 12, "range_cm-1": [583, 628], "kinetic_energy_percent": {"O": 65, "S": 17, "H": 17}}, {"branches": 4, "range_cm-1": [639, 690], "kinetic_energy_percent": {"H": 66, "O": 28}}, {"branches": 8, "range_cm-1": [699, 813], "kinetic_energy_percent": {"H": 91}}, {"branches": 4, "range_cm-1": [858, 889], "kinetic_energy_percent": {"H": 89, "O": 10}}, {"branches": 4, "range_cm-1": [918, 931], "kinetic_energy_percent": {"H": 92}}, {"branches": 4, "range_cm-1": [975, 981], "kinetic_energy_percent": {"O": 94}}, {"branches": 12, "range_cm-1": [1053, 1208], "kinetic_energy_percent": {"O": 54, "S": 43}}, {"branches": 4, "range_cm-1": [1615, 1626], "kinetic_energy_percent": {"H": 94}}, {"branches": 4, "range_cm-1": [1678, 1692], "kinetic_energy_percent": {"H": 93}}, {"branches": 8, "range_cm-1": [3329, 3405], "kinetic_energy_percent": {"H": 94}}, {"branches": 8, "range_cm-1": [3467, 3539], "kinetic_energy_percent": {"H": 94}}], "zero_point_energy_meV_per_atom": 156.7, "vibrational_free_energy_meV_per_atom": {"50 K": 156, "100 K": 155, "200 K": 147, "298 K": 133, "600 K": 65, "1000 K": -70}, "vibrational_entropy_J_per_K_mol_atoms": {"50 K": 1.3, "100 K": 4.6, "200 K": 10.7, "298 K": 15.7, "600 K": 27.2, "1000 K": 37.5}, "isochoric_heat_capacity_J_per_K_mol_atoms": {"50 K": 2.9, "100 K": 6.7, "200 K": 11.1, "298 K": 14.1, "600 K": 18.7, "1000 K": 21.2}, "isochoric_specific_heat_at_298_K_J_per_g_K": 0.962, "mean_on_site_force_constant_N_per_m": {"Na": 47, "Mn": 152, "H": 261, "S": 1234, "O": 421}, "rms_displacement_along_one_axis_at_298_K_Å": {"Na": 0.132, "Mn": 0.109, "H": 0.179, "S": 0.101, "O": 0.132}, "rms_displacement_along_one_axis_at_0_K_Å": {"Na": 0.07, "Mn": 0.049, "H": 0.138, "S": 0.047, "O": 0.069}, "rms_displacement_by_axis_at_298_K_Å": {"Na": {"a": 0.14, "b": 0.135, "c": 0.125}, "Mn": {"a": 0.114, "b": 0.105, "c": 0.106}, "H": {"a": 0.178, "b": 0.184, "c": 0.175}, "S": {"a": 0.098, "b": 0.105, "c": 0.101}, "O": {"a": 0.129, "b": 0.136, "c": 0.133}}}, "ground_state": {"method": "r²SCAN+U", "program": "dft", "energy_above_hull_meV_per_atom": 0, "magnetic_order": "ferromagnetic", "kind_of_order_is_decided_in_this_method": false}, "notes_on_the_results": {"notes": ["The zone's boundary is listed only where a wave doubles the cell. The softest mode there has 54% of its kinetic energy on O, 18% on S, 14% on Mn and 12% on Na, and moves the atoms mostly along b. O moves furthest.", "The forces are those of its calculated ferromagnetic order at 0 K.", "The remaining notes are on the crystal's structure and ground state.", "The magnetic order is undecided, since the lowest states are too close to rank with confidence.", "The gap depends on the order: in r²SCAN+U and on the same k-points, another state, with opposed spins and no net moment, has a gap that is 0.11 eV wider."]}, "run_times": {"this_property": ["r²SCAN+U single point, 348 runs (spin-polarised): from 29 s (50 atoms, 32 k-points) to 2.3 min (100 atoms, 16 k-points) on 16 vCPUs, summing to 7.2 h.", "PBEsol+U single point, 2 runs (50 atoms, spin-polarised): 14 s (24 k-points) and 41 s (84 k-points) on 16 vCPUs (Intel Xeon).", "PBEsol+U relaxation (50 atoms, 24 k-points, spin-polarised, 8 steps): 60 s on 16 vCPUs (Intel Xeon).", "PBEsol+U single point with band energies, 2 runs (50 atoms, 84 k-points, spin-polarised): 40 s (bands at 5 k-points) and 81 s (bands at 74 k-points) on 16 vCPUs (Intel Xeon).", "PBEsol+U DFPT permittivity and Born charges with their ground state (50 atoms, 16 k-points, further k-points of its own for the field's response, spin-polarised): 96 s on 16 vCPUs (Intel Xeon).", "phonopy, phonon spectrum and thermal properties from given force constants (50 atoms): 20 s on 4 vCPUs (AMD EPYC).", "phonopy, phonon density of states from given force constants (50 atoms): 8 s on 4 vCPUs (AMD EPYC).", "phonopy, phonon dispersion from given force constants (50 atoms): 2 s on 4 vCPUs (AMD EPYC).", "Together these used 117 vCPU-hours."]}}